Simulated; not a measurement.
{"formula": "Li2LaIrH8", "space_group": "P-3", "property": "refractive index and optical absorption", "method": {"name": "r²SCAN by independent particles, moved to HSE06's gap, without excitons, local fields, phonons or spin–orbit coupling", "program": "dft", "known_error": "In our tests on 54 crystals with direct gaps over 1.2 eV, it missed the refractive index measured below the gap by 3% on average, while Abbe numbers were about a quarter too high, and absorption near the edge was often only half the measured."}, "notes": ["If p, d or f levels of Ir form a band edge, spin–orbit coupling mixes them, which can shrink the spread between polarisations. r²SCAN misplaces the f levels of La, so the transitions from or to them are unreliable.", "If this gap lies between the filled and the empty d levels of Ir, excitations within that shell can absorb light far below it.", "The onsets share the error of HSE06's gap. In our tests on nine compounds of Pd, Pt or Ir without moments, none an oxide, fluoride or chloride, HSE06 missed the measured gap by 0.3 eV on average, either way.", "The remaining notes are on the crystal's structure and ground state.", "The gap in r²SCAN is typically 20 to 30% too narrow, by our tests."], "caution": "Some of these results are doubtful; see the notes after them.", "values": {"refractive_index_at_long_wavelengths": 2.23, "electronic_permittivity": 4.97, "refractive_index_at_589_nm": 2.34, "refractive_index_at_589_nm_by_polarisation": {"across c": 2.32, "along c": 2.39}, "birefringence_at_long_wavelengths": 0.085, "birefringence_at_589_nm": 0.075, "abbe_number": 14, "onset_of_direct_absorption_at_1_per_μm_eV": 3.44, "onset_above_band_gap_eV": 0.48, "onset_of_direct_absorption_at_10_per_μm_eV": 3.46, "direct_absorption_at_589_nm_per_μm": 0, "efficiency_of_an_ideal_solar_cell_0.5_μm_thick_by_direct_absorption_percent": 1.3}, "structure": {"cell": {"a": 4.534, "c": 6.328}, "sites": [["Li", "2d", "1/3", "2/3", 0.3876], ["La", "1a", 0, 0, 0], ["Ir", "1b", 0, 0, 0.5], ["H", "2d", "1/3", "2/3", 0.0579], ["H", "6g", 0.1378, 0.3376, 0.6556]], "relaxed_in": "r²SCAN", "starting_structure": "a calculated one from the Alexandria database"}, "ground_state": {"method": "r²SCAN", "program": "dft", "energy_above_hull_meV_per_atom": 7, "magnetic_order": "none"}, "notes_on_the_results": {"notes": ["Every transition is moved up by 0.36 eV, which makes the least direct gap 3.44 eV, as in HSE06. The band gap in HSE06 is 2.95 eV, and without phonons nothing is absorbed between the two.", "The transition across r²SCAN's least direct gap, at Γ, is allowed: its Kane energy 2|p|²/m is 6.73 eV, as a mean over polarisations (10 across c and 0.00 along c). That is summed over the 2 transitions within about 0.03 eV of the lowest.", "Some polarisation reaches 1 per μm at 3.44 eV, and at 3.70 eV all of them do, a spread of 0.26 eV. By axis, it is first reached at 3.44 eV across c and 3.70 eV along c.", "Up to 10 eV, the mean ε₂, smoothed by 0.1 eV, has peaks of 5.5 at 5.6 eV, 5.9 at 7.2 eV and 4.8 at 8.9 eV.", "Sunlight (AM1.5G) offers 2.1 mA/cm² above the band gap of 2.95 eV, of which a film 500 nm thick on a mirror, with no reflection at its front, absorbs 0.5 by direct transitions. With only the radiative loss of a perfect absorber with that gap, a film's efficiency would be 1.3%. With so indirect a gap a real film also absorbs with a phonon's help, as silicon does, and could be far more efficient.", "Spin–orbit coupling, which is left out, narrows the least direct gap by 0.08 eV, and may move the onsets by as much."]}, "run_times": {"this_property": ["HSE06 single point with band energies (12 atoms, 81 k-points, bands at 3 k-points): 13 s on 16 vCPUs (Intel Xeon).", "r²SCAN single point with independent-particle optics (12 atoms, 144 k-points, 67 bands, k·p interpolation between the k-points): 57 s on 4 vCPUs (Intel Xeon).", "r²SCAN single point with independent-particle optics (12 atoms, 144 k-points, 1 k-point for the optics, 35 empty bands): 13 s on 4 vCPUs (Intel Xeon).", "Together these used 8.1 vCPU-minutes."]}}